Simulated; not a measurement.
{"subject": "A step of wet etching: the Si–N bond of Si(NH₂)₃–NH₂, attacked in water by HF₂⁻, with 3 further water molecules", "context": "The cluster is a free molecule that stands for one site of silicon nitride, with no lattice to hold it. The etchant is met in buffered and dilute HF. Clusters and etchants are crossed systematically, so this needn't be a workable etch, and one step's rate isn't a film's etch rate.", "cluster_smiles": "N[Si:1](N)(N)[NH2:2]", "etchant_smiles": "[F-:3].F", "numbered_atoms": "1 is the centre, 2 leaves it, and 3 or an atom like it attacks. Protons on N, O, S and halogens are free to move, so the names are of the starting forms.", "total_charge": -1, "method": {"search": "A learned potential (OrbMol-v2), with a correction for the solvent that we fitted to DFT, searched at random for the complexes, intermediates and saddles, with protons passing directly or by way of the other molecules. It kept only paths on which the named etchant breaks the named bond, though a water may bind the centre too, and which leave the cluster's other bonds whole. So an attack by another of the molecules, on another bond or on a capping group may be faster. Most of that search ran on a quicker network that we taught to copy the potential, which then refined the lowest. All structures are closed shells, so no path by way of radicals, or of the solid's own electrons and holes, was searched.", "structures_and_vibrations": "B3LYP-D4 in PySCF, in a C-PCM continuum of water with SMD's radii (but at least 2 Å for metals), then converged the lowest candidates, followed each saddle downhill to both its ends by relaxations in short steps, and gave the vibrations, by differences of its forces. Its basis is def2-SVP on H to F, and def2-TZVP on heavier atoms without the main groups' f functions, with diffuse functions on N, chalcogens and halogens. Every structure, vibration and energy here is from DFT or beyond. ", "energies": "Final energies are single points by PySCF, in the def2-TZVPD basis with density fitting, in SMD's continuum of water at 25 °C, with SMD18's radii for Br and I and at least 2 Å for each metal. Elements past Kr have def2's scalar-relativistic core potentials, and there is no other relativity, no spin–orbit coupling and no counterpoise correction. The second continuum is C-PCM, with 1.2 times the van der Waals radii (1.32 Å for H, and at least 2.4 Å for metals) and no surface tensions. The values in a vacuum are on the same structures. There most ions with two or more negative charges don't bind their last electrons, which only the basis holds in. CCSD(T) is a composite estimate of its basis limit in a vacuum, with ωB97M-V's solvation energy added: Hartree–Fock in quadruple zeta, MP2's correlation extrapolated from triple and quadruple zeta (both by PySCF), and Psi4's DLPNO-CCSD(T) less its local MP2 in triple zeta, with its normal cut-offs, but for a tight one on pairs and looser ones on triples. The bases are jun-cc-pV(n+d)Z for H, B to F and Al to Cl, cc-pwCVnZ for the d block, and aug-cc-pwCVnZ less its highest diffuse shell for the heavier p block, with core potentials from Cu on. The d block's outer cores and the heavier p block's d shells are correlated, and other cores are frozen. On 14 small reactions of ours, the local approximation was 0.014 eV (0.6% of their mean size) from canonical CCSD(T) on average, and at most 0.04 eV (3%), and bound every complex a little too weakly.", "charges_and_bond_orders": "Charges, Wiberg's bond orders (both in intrinsic atomic orbitals) and frontier levels are ωB97M-V's in SMD. Atoms are numbered by their lines in that point's own structure, and angles are in degrees.", "free_energies": "A free energy adds to each method's energy the zero-point and thermal terms of a rigid rotor and harmonic oscillator, with Grimme's free-rotor entropy for soft modes, at 1 mol/L. Each state is the lowest arrangement that was found for it, with no symmetry number or entropy of conformers, so values are for one bond. Changes of conformer and of hydrogen bonds, the moves of protons away from an intermediate's centre or within the reactants' and products' complexes, and a metal's uptake of water are all taken to be fast.", "barriers_and_rates": "The barrier is the largest rise in free energy along the path, from the separate reactants, their complex, or any intermediate that is reached before that rise's top. B3LYP-D4, with estimated thermal terms, judges which minima off the path are so reached. But where such a minimum seemed deep enough to raise the barrier, and its way in lay within about 30 kJ/mol of that top, ωB97M-V at 25 °C settles it for all methods. Every method's barrier is along the path that is lowest by ωB97M-V, which needn't be its own lowest. Rates are Eyring's, with no tunnelling or recrossing. The continuum is that of pure water at 25 °C at every temperature, which is a rough stand-in for a hot or concentrated bath, and its own entropy is counted in the energy. Bringing molecules together costs a gas's entropy here, so a barrier from the separate reactants probably grows too fast with temperature, by roughly 15 kJ/mol in 100 K, and these rates give no reliable activation energy."}, "known_errors": "These calculations missed their check against measurements, in every method. On 31 measured rates of molecules in water, ωB97M-V's barriers are 13 kJ/mol (17%) off on average, which is over a hundredfold in rate. It orders 49 of 53 clearly different pairs of molecules' rates rightly, but its differences are about as far off as the measured ones are large. Against 19 etch rates of Si, Ge and their compounds, each taken as one site's barrier, it's 27 kJ/mol (30%) off, and orders only 16 of 21 clear pairs rightly, so it doesn't predict selectivities. Its 22 activation energies are 30 kJ/mol (51%) too low on average. No molecule tested an oxidation, fluoride's attack on Si, or any bond of Si or Ge but Si–O, and nothing tested HfO₂, ZrO₂, a low-k film or any III–V compound but AlN. For Si–N bonds, ωB97M-V's barriers are 38 kJ/mol (40%) too low on average against six etch rates of silicon nitride, and they wrongly make it faster than silica in dilute HF. In our own tests, three new searches in place of the one, with an earlier and less thorough way of following them up, moved 102 barriers by 4 kJ/mol (6%) on average, 13 of them by over 10, and by at most 26. Converging and vibrating the structures again in a triple-zeta basis on every atom moved 21 smaller cases' barriers by 1.2 kJ/mol (1.4%) on average, and by at most 4. The forces leave out the grid's response. Adding it, on a finer grid, moved 34 structures' free energies by 0.3 kJ/mol on average (0.4% of a typical barrier), and by at most 3.", "separate_reactants": {"about": "The zero of every level is the cluster alone at 1 mol/L, and the etchant together with its waters at 1 mol/L, each in the continuum. The etchant's waters are arranged as in a further search, for forms with fewer hydrogen bonds, whose softer vibrations lower the free energy. ", "cluster": {"centre": "Si2", "centre's_charge": 1.73, "centre's_neighbours": [{"atoms": "Si2–N5", "group": "NH₂, which leaves", "length_ang": 1.724, "bond_order": 0.8, "charge": -1.06, "hydrogen_bonds_accepted": 0}, {"atoms": "Si2–N1", "group": "NH₂", "length_ang": 1.724, "bond_order": 0.8, "charge": -1.06, "hydrogen_bonds_accepted": 0, "angle_from_the_leaving_atom": 103}, {"atoms": "Si2–N3", "group": "NH₂", "length_ang": 1.724, "bond_order": 0.8, "charge": -1.06, "hydrogen_bonds_accepted": 0, "angle_from_the_leaving_atom": 103}, {"atoms": "Si2–N4", "group": "NH₂", "length_ang": 1.724, "bond_order": 0.8, "charge": -1.06, "hydrogen_bonds_accepted": 0, "angle_from_the_leaving_atom": 123}], "highest_filled_eV": -9.204, "lowest_empty_eV": 0.841}, "etchant_with_its_waters": {"molecules": "HF₂⁻ + 3 H₂O", "highest_filled_eV": -11.33, "imaginary_modes_counted_as_real_per_cm": ["52i"]}}, "mechanism": "associative: the centre takes a new group, and the bond breaks afterwards", "lowest_path_found": [{"point": "the reactants' complex", "molecules": "SiH₉N₄⁺ + 2 F⁻ + 3 H₂O", "free_energy_at_25_C_kJ_per_mol": {"ωB97M-V": 28.9, "PBE0-D3(BJ)": 18.0, "r²SCAN-D4": 14.0, "LC-ωPBE-D3(BJ)": 24.3, "CCSD(T)": 37.2, "ωB97M-V in C-PCM": 43.1}, "energy_without_thermal_terms_by_ωB97M-V_kJ_per_mol": -56.7, "centre": "Si2", "centre's_charge": 1.77, "centre's_neighbours": [{"atoms": "Si2–N5", "group": "NH₃, which leaves", "length_ang": 1.818, "bond_order": 0.58, "charge": -0.83, "hydrogen_bonds_accepted": 0}, {"atoms": "Si2–N1", "group": "NH₂", "length_ang": 1.687, "bond_order": 0.89, "charge": -1.04, "hydrogen_bonds_accepted": 0, "angle_from_the_leaving_atom": 114}, {"atoms": "Si2–N3", "group": "NH₂", "length_ang": 1.716, "bond_order": 0.81, "charge": -1.02, "hydrogen_bonds_accepted": 1, "angle_from_the_leaving_atom": 102}, {"atoms": "Si2–N4", "group": "NH₂", "length_ang": 1.716, "bond_order": 0.82, "charge": -1.02, "hydrogen_bonds_accepted": 1, "angle_from_the_leaving_atom": 103}]}, {"point": "saddle 1", "what": "Between the two ends of its descents, Si2–F6 forms.", "unstable_mode_per_cm": "160i", "that_mode_mostly_changes": ["Si2–F6"], "free_energy_at_25_C_kJ_per_mol": {"ωB97M-V": 41.7, "PBE0-D3(BJ)": 41.7, "r²SCAN-D4": 31.6, "LC-ωPBE-D3(BJ)": 42.9, "CCSD(T)": 50.6, "ωB97M-V in C-PCM": 55.3}, "energy_without_thermal_terms_by_ωB97M-V_kJ_per_mol": -43.3, "centre": "Si2", "centre's_charge": 1.75, "centre's_neighbours": [{"atoms": "Si2–N5", "group": "NH₂, which leaves", "length_ang": 1.725, "bond_order": 0.8, "charge": -1.01, "hydrogen_bonds_accepted": 1}, {"atoms": "Si2–N1", "group": "NH₂", "length_ang": 1.733, "bond_order": 0.79, "charge": -1.06, "hydrogen_bonds_accepted": 0, "angle_from_the_leaving_atom": 100}, {"atoms": "Si2–N3", "group": "NH₂", "length_ang": 1.704, "bond_order": 0.86, "charge": -1.03, "hydrogen_bonds_accepted": 0, "angle_from_the_leaving_atom": 130}, {"atoms": "Si2–N4", "group": "NH₃", "length_ang": 1.856, "bond_order": 0.53, "charge": -0.79, "hydrogen_bonds_accepted": 0, "angle_from_the_leaving_atom": 110}, {"atoms": "Si2–F6", "group": "F", "length_ang": 2.312, "bond_order": 0.17, "charge": -0.69, "hydrogen_bonds_accepted": 2, "angle_from_the_leaving_atom": 80}]}, {"point": "intermediate 1", "what": "an adduct", "molecules": "SiH₉N₄F + F⁻ + 3 H₂O", "free_energy_at_25_C_kJ_per_mol": {"ωB97M-V": -14.2, "PBE0-D3(BJ)": -16.0, "r²SCAN-D4": -25.6, "LC-ωPBE-D3(BJ)": -12.5, "CCSD(T)": -10.8, "ωB97M-V in C-PCM": -4.3}, "energy_without_thermal_terms_by_ωB97M-V_kJ_per_mol": -107.2, "note": "It's the same molecule as intermediate 2, but for its conformer and any protons away from the centre, with a like group named as the one that leaves. So no saddle need be crossed between them.", "centre": "Si2", "centre's_charge": 1.77, "centre's_neighbours": [{"atoms": "Si2–N5", "group": "NH₂, which leaves", "length_ang": 1.763, "bond_order": 0.71, "charge": -1.01, "hydrogen_bonds_accepted": 1}, {"atoms": "Si2–N1", "group": "NH₂", "length_ang": 1.728, "bond_order": 0.8, "charge": -1.05, "hydrogen_bonds_accepted": 0, "angle_from_the_leaving_atom": 121}, {"atoms": "Si2–N3", "group": "NH₃", "length_ang": 2.014, "bond_order": 0.41, "charge": -0.78, "hydrogen_bonds_accepted": 0, "angle_from_the_leaving_atom": 87}, {"atoms": "Si2–N4", "group": "NH₂", "length_ang": 1.758, "bond_order": 0.73, "charge": -1.02, "hydrogen_bonds_accepted": 1, "angle_from_the_leaving_atom": 117}, {"atoms": "Si2–F7", "group": "F", "length_ang": 1.725, "bond_order": 0.48, "charge": -0.67, "hydrogen_bonds_accepted": 0, "angle_from_the_leaving_atom": 92}]}, {"point": "intermediate 2", "what": "an adduct", "molecules": "SiH₉N₄F + F⁻ + 3 H₂O", "free_energy_at_25_C_kJ_per_mol": {"ωB97M-V": -14.3, "PBE0-D3(BJ)": -16.4, "r²SCAN-D4": -25.9, "LC-ωPBE-D3(BJ)": -12.8, "CCSD(T)": -10.7, "ωB97M-V in C-PCM": -4.6}, "energy_without_thermal_terms_by_ωB97M-V_kJ_per_mol": -108.5, "note": "It's the same molecule as intermediate 1, but for its conformer and any protons away from the centre, with a like group named as the one that leaves. So no saddle need be crossed between them.", "centre": "Si2", "centre's_charge": 1.77, "centre's_neighbours": [{"atoms": "Si2–N5", "group": "NH₃, which leaves", "length_ang": 2.014, "bond_order": 0.41, "charge": -0.78, "hydrogen_bonds_accepted": 0}, {"atoms": "Si2–N1", "group": "NH₂", "length_ang": 1.759, "bond_order": 0.73, "charge": -1.02, "hydrogen_bonds_accepted": 1, "angle_from_the_leaving_atom": 88}, {"atoms": "Si2–N3", "group": "NH₂", "length_ang": 1.763, "bond_order": 0.71, "charge": -1.01, "hydrogen_bonds_accepted": 1, "angle_from_the_leaving_atom": 87}, {"atoms": "Si2–N4", "group": "NH₂", "length_ang": 1.731, "bond_order": 0.8, "charge": -1.05, "hydrogen_bonds_accepted": 0, "angle_from_the_leaving_atom": 89}, {"atoms": "Si2–F6", "group": "F", "length_ang": 1.725, "bond_order": 0.48, "charge": -0.67, "hydrogen_bonds_accepted": 0, "angle_from_the_leaving_atom": 179}]}, {"point": "saddle 2", "what": "Between the two ends of its descents, Si2–N5 breaks.", "unstable_mode_per_cm": "129i", "that_mode_mostly_changes": ["Si2–N5"], "free_energy_at_25_C_kJ_per_mol": {"ωB97M-V": 8.6, "PBE0-D3(BJ)": 8.5, "r²SCAN-D4": -0.1, "LC-ωPBE-D3(BJ)": 15.1, "CCSD(T)": 13.5, "ωB97M-V in C-PCM": 19.8}, "energy_without_thermal_terms_by_ωB97M-V_kJ_per_mol": -78.5, "centre": "Si2", "centre's_charge": 1.8, "centre's_neighbours": [{"atoms": "Si2–N5", "group": "NH₃, which leaves", "length_ang": 2.522, "bond_order": 0.18, "charge": -0.81, "hydrogen_bonds_accepted": 0}, {"atoms": "Si2–N1", "group": "NH₂", "length_ang": 1.751, "bond_order": 0.75, "charge": -1.02, "hydrogen_bonds_accepted": 1, "angle_from_the_leaving_atom": 177}, {"atoms": "Si2–N3", "group": "NH₂", "length_ang": 1.725, "bond_order": 0.8, "charge": -1.01, "hydrogen_bonds_accepted": 1, "angle_from_the_leaving_atom": 79}, {"atoms": "Si2–N4", "group": "NH₂", "length_ang": 1.725, "bond_order": 0.8, "charge": -1.01, "hydrogen_bonds_accepted": 1, "angle_from_the_leaving_atom": 79}, {"atoms": "Si2–F6", "group": "F", "length_ang": 1.647, "bond_order": 0.58, "charge": -0.6, "hydrogen_bonds_accepted": 0, "angle_from_the_leaving_atom": 78}]}, {"point": "the products' complex", "molecules": "SiH₈N₃OF + NH₃ + F⁻ + 2 H₂O", "free_energy_at_25_C_kJ_per_mol": {"ωB97M-V": -54.9, "PBE0-D3(BJ)": -53.4, "r²SCAN-D4": -67.9, "LC-ωPBE-D3(BJ)": -50.7, "CCSD(T)": -52.2, "ωB97M-V in C-PCM": -50.5}, "energy_without_thermal_terms_by_ωB97M-V_kJ_per_mol": -147.4, "centre": "Si2", "centre's_charge": 1.8, "centre's_neighbours": [{"atoms": "Si2–N5", "group": "NH₃, which leaves", "length_ang": 3.914, "bond_order": 0, "charge": -0.84, "hydrogen_bonds_accepted": 1}, {"atoms": "Si2–N1", "group": "NH₂", "length_ang": 1.729, "bond_order": 0.79, "charge": -1.05, "hydrogen_bonds_accepted": 0}, {"atoms": "Si2–N3", "group": "NH₃", "length_ang": 1.998, "bond_order": 0.41, "charge": -0.78, "hydrogen_bonds_accepted": 0}, {"atoms": "Si2–N4", "group": "NH₂", "length_ang": 1.756, "bond_order": 0.72, "charge": -1.02, "hydrogen_bonds_accepted": 1}, {"atoms": "Si2–F7", "group": "F", "length_ang": 1.724, "bond_order": 0.48, "charge": -0.66, "hydrogen_bonds_accepted": 0}, {"atoms": "Si2–O10", "group": "OH", "length_ang": 1.675, "bond_order": 0.7, "charge": -0.92, "hydrogen_bonds_accepted": 1}]}], "barrier": {"at_25_C_kJ_per_mol": {"ωB97M-V": 41.7, "PBE0-D3(BJ)": 41.7, "r²SCAN-D4": 31.6, "LC-ωPBE-D3(BJ)": 42.9, "CCSD(T)": 50.6, "ωB97M-V in C-PCM": 55.3}, "range_over_the_methods_kJ_per_mol": 23.7, "that_range_as_percent_of_ωB97M-V's_barrier": 57, "by_ωB97M-V_it_runs": "from the separate reactants to saddle 1", "its_parts_by_ωB97M-V_kJ_per_mol": {"energy_in_a_vacuum": 5.0, "the_continuum": -48.2, "zero_point_energy": 23.8, "thermal_enthalpy": -6.9, "minus_T_times_entropy": 68.1}, "the_same_rise_by_the_structures'_B3LYP-D4_kJ_per_mol": 44.2}, "rates": [{"celsius": 25, "barrier_by_ωB97M-V_kJ_per_mol": 41.7, "log10_of_the_rate_per_second_with_1_mol_per_L_of_etchant": {"ωB97M-V": 5.5, "PBE0-D3(BJ)": 5.5, "r²SCAN-D4": 7.3, "LC-ωPBE-D3(BJ)": 5.3, "CCSD(T)": 3.9, "ωB97M-V in C-PCM": 3.1}, "log10_of_the_dilute_rate_constant_from_the_separate_reactants_by_ωB97M-V_L_per_mol_s": 5.5}, {"celsius": 80, "barrier_by_ωB97M-V_kJ_per_mol": 54.0, "log10_of_the_rate_per_second_with_1_mol_per_L_of_etchant": {"ωB97M-V": 4.9, "PBE0-D3(BJ)": 4.9, "r²SCAN-D4": 6.4, "LC-ωPBE-D3(BJ)": 4.7, "CCSD(T)": 3.6, "ωB97M-V in C-PCM": 2.9}}], "another_path": {"mechanism": "associative: the centre takes a new group, and the bond breaks afterwards", "points": ["the reactants' complex", {"point": "saddle 3", "what": "Between the two ends of its descents, Si2–F7 forms.", "unstable_mode_per_cm": "147i", "that_mode_mostly_changes": ["Si2–F7"], "free_energy_at_25_C_kJ_per_mol": {"ωB97M-V": 51.1, "PBE0-D3(BJ)": 46.7, "r²SCAN-D4": 38.6, "LC-ωPBE-D3(BJ)": 51.8, "CCSD(T)": 60.9, "ωB97M-V in C-PCM": 62.7}, "energy_without_thermal_terms_by_ωB97M-V_kJ_per_mol": -41.1, "centre": "Si2", "centre's_charge": 1.76, "centre's_neighbours": [{"atoms": "Si2–N5", "group": "NH₃, which leaves", "length_ang": 1.837, "bond_order": 0.56, "charge": -0.8, "hydrogen_bonds_accepted": 0}, {"atoms": "Si2–N1", "group": "NH₂", "length_ang": 1.721, "bond_order": 0.8, "charge": -1.01, "hydrogen_bonds_accepted": 1, "angle_from_the_leaving_atom": 110}, {"atoms": "Si2–N3", "group": "NH₂", "length_ang": 1.744, "bond_order": 0.76, "charge": -1.02, "hydrogen_bonds_accepted": 1, "angle_from_the_leaving_atom": 100}, {"atoms": "Si2–N4", "group": "NH₂", "length_ang": 1.701, "bond_order": 0.86, "charge": -1.04, "hydrogen_bonds_accepted": 0, "angle_from_the_leaving_atom": 108}, {"atoms": "Si2–F7", "group": "F", "length_ang": 2.45, "bond_order": 0.14, "charge": -0.76, "hydrogen_bonds_accepted": 1, "angle_from_the_leaving_atom": 73}]}, "intermediate 2", "saddle 2", "the products' complex"], "barrier_at_25_C_kJ_per_mol": {"ωB97M-V": 51.1, "PBE0-D3(BJ)": 46.7, "r²SCAN-D4": 38.6, "LC-ωPBE-D3(BJ)": 51.8, "CCSD(T)": 60.9, "ωB97M-V in C-PCM": 62.7}}, "net_reaction": {"about": "That bond's reaction with the neutral reagent, between separate molecules in the continuum with no explicit water, each at 1 mol/L but for water, which is pure. Against eight measured equilibria, ωB97M-V's net reactions are 28 kJ/mol (109%) too favourable for the four in which HF replaces a borate's OH, and 6 (47%) off on average for the rest. Against the NBS tables (Wagman et al., J. Phys. Chem. Ref. Data 11, Suppl. 2, 1982), ωB97M-V in SMD hydrates a lone HF 14 kJ/mol (43%) too weakly, and a water 4 kJ/mol (16%) too strongly, which by itself makes the side with HF too high.", "smiles": "F + N[Si](N)(N)N >> N + N[Si](N)(N)F", "free_energy_at_25_C_kJ_per_mol": {"ωB97M-V": -97.4, "PBE0-D3(BJ)": -93.3, "r²SCAN-D4": -100.8, "LC-ωPBE-D3(BJ)": -94.6, "CCSD(T)": -95.3, "ωB97M-V in C-PCM": -98.0}, "energy_without_thermal_terms_by_ωB97M-V_kJ_per_mol": -91.0}, "starts_in_the_search": 10023, "series": ["Si–NH₂, with NH₂ or OH on the centre, in which what changes is the number of OH groups on the centre", "Si–NH₂, with NH₂ or F on the centre, in which what changes is the number of F groups on the centre", "Si–NH₂, with NH₂ or NHSiH₃ on the centre, in which what changes is the number of NHSiH₃ groups on the centre", "Si(NH₂)₃ bound to N, in which what changes is the group that leaves", "Si(NH₂)₃–NH₂ with each etchant"], "structures_ang": {"the separate cluster": ["N -1.198 -1.166 0.421", "Si 0.000 -0.001 -0.001", "N 0.064 1.573 0.702", "N -0.334 0.322 -1.661", "N 1.466 -0.730 0.536", "H -1.166 -1.616 1.333", "H -2.162 -1.032 0.125", "H -0.646 2.262 0.464", "H 0.356 1.682 1.670", "H -0.529 -0.448 -2.296", "H 0.169 1.063 -2.143", "H 2.333 -0.197 0.517", "H 1.647 -1.711 0.332"], "the reactants' complex": ["N -0.053 -0.187 1.777", "Si -0.944 -0.503 0.380", "N -2.345 0.487 0.423", "N -1.005 -2.206 0.180", "N -0.122 0.045 -1.146", "F 0.607 2.597 -1.002", "F 2.349 -0.912 -1.314", "O 2.949 1.503 -0.367", "O 1.834 -3.014 0.153", "O -1.255 3.209 0.729", "H 0.728 -0.772 2.061", "H -0.012 0.741 2.191", "H -2.982 0.359 1.210", "H -2.890 0.590 -0.434", "H -1.322 -2.578 -0.717", "H -1.432 -2.746 0.934", "H 0.083 1.089 -1.131", "H 0.831 -0.413 -1.265", "H -0.664 -0.149 -1.997", "H 2.794 0.586 -0.706", "H 2.104 1.974 -0.579", "H 0.866 -2.867 0.232", "H 2.119 -2.239 -0.402", "H -0.514 3.061 0.082", "H -1.722 2.345 0.709"], "saddle 1": ["N 0.454 0.616 2.466", "Si 0.646 0.066 0.834", "N 2.307 -0.313 0.790", "N 0.390 1.607 -0.169", "N -0.726 -0.972 0.706", "F 0.838 -0.599 -1.372", "F -2.014 2.097 -1.226", "O 1.452 -3.122 -1.482", "O -1.309 0.078 -2.806", "O -3.123 0.630 0.635", "H 1.135 1.258 2.865", "H -0.477 0.842 2.810", "H 2.792 -0.542 1.654", "H 2.734 -0.738 -0.026", "H 0.979 1.579 -1.007", "H 0.656 2.437 0.370", "H -0.928 -1.520 1.542", "H -0.799 -1.556 -0.123", "H -0.597 1.777 -0.521", "H 1.219 -2.154 -1.430", "H 1.671 -3.367 -0.572", "H -0.506 -0.219 -2.314", "H -1.637 0.841 -2.267", "H -2.810 1.248 -0.077", "H -2.347 0.026 0.722"], "intermediate 1": ["N -0.763 0.550 2.444", "Si -1.106 0.397 0.757", "N 0.762 1.043 0.364", "N -1.714 1.745 -0.196", "N -0.676 -1.073 -0.117", "F 1.289 0.109 -2.197", "F -2.699 -0.180 1.081", "O 2.961 -1.540 -1.032", "O -1.028 1.136 -2.914", "O 1.350 -2.414 1.168", "H -1.413 0.191 3.136", "H 0.166 0.686 2.830", "H 0.899 2.039 0.555", "H 1.015 0.866 -0.629", "H -2.708 1.938 -0.087", "H -1.207 2.628 -0.159", "H -0.128 -0.932 -0.969", "H 0.543 -1.976 0.751", "H -1.466 -1.678 -0.337", "H 2.329 -0.923 -1.490", "H 2.458 -1.877 -0.261", "H -1.360 1.351 -2.006", "H -0.139 0.734 -2.728", "H 1.457 0.544 0.925", "H 1.179 -3.365 1.110"], "intermediate 2": ["N -2.003 1.327 0.219", "Si -1.327 -0.287 0.050", "N -0.141 -0.532 -1.231", "N -1.622 -1.577 1.165", "N 0.212 0.296 1.211", "F -2.621 -0.806 -0.964", "F 1.898 1.673 -0.508", "O -0.223 3.064 -1.225", "O 1.610 -2.534 -0.549", "O 3.490 -0.395 -0.247", "H -2.973 1.425 -0.079", "H -1.890 1.806 1.111", "H -0.543 -0.678 -2.156", "H 0.587 0.182 -1.300", "H -1.227 -1.614 2.100", "H -2.484 -2.112 1.103", "H 0.787 -0.503 1.491", "H 0.847 0.940 0.696", "H -0.081 0.760 2.075", "H 0.621 2.595 -0.995", "H -0.911 2.499 -0.789", "H 1.310 -2.896 0.298", "H 0.902 -1.863 -0.805", "H 2.887 -1.166 -0.312", "H 2.897 0.395 -0.358"], "saddle 2": ["N 1.692 1.498 -0.126", "Si 0.847 0.475 1.017", "N -0.720 1.193 0.942", "N 1.236 -1.072 0.363", "N -0.445 -1.043 2.563", "F 1.594 0.754 2.458", "F -1.325 -0.383 -3.079", "O 0.740 1.235 -2.833", "O -2.712 0.363 -0.986", "O -0.497 -2.354 -1.563", "H 1.607 2.504 0.020", "H 2.680 1.289 -0.273", "H -0.738 2.146 0.576", "H -1.332 1.130 1.750", "H 2.034 -1.085 -0.273", "H 1.284 -1.877 0.983", "H -0.888 -0.523 3.324", "H -1.187 -1.564 2.090", "H 0.037 -1.877 -0.885", "H 1.002 1.275 -1.881", "H -0.038 0.620 -2.886", "H -2.003 0.575 -0.336", "H -2.216 0.091 -1.803", "H -0.815 -1.633 -2.168", "H 0.164 -1.735 3.007"], "the products' complex": ["N -0.558 0.280 2.710", "Si -0.621 0.282 0.982", "N 1.124 1.255 0.958", "N -1.301 1.583 0.017", "N -1.151 -3.176 -0.771", "F 2.238 1.668 -1.596", "F -2.126 -0.559 0.981", "O 2.544 -0.907 -1.257", "O -0.170 1.413 -2.606", "O 0.166 -0.939 0.148", "H 0.089 0.840 3.257", "H -1.372 0.008 3.253", "H 1.082 2.158 1.439", "H 1.490 1.439 0.000", "H -2.319 1.630 0.002", "H -0.933 2.524 0.147", "H -1.851 -2.948 -1.481", "H -0.502 -3.838 -1.203", "H -1.642 -3.687 -0.034", "H 2.528 0.068 -1.454", "H 1.716 -1.016 -0.735", "H -0.667 1.416 -1.749", "H 0.771 1.523 -2.300", "H 1.847 0.710 1.437", "H -0.380 -1.727 -0.147"], "saddle 3": ["N -0.732 0.485 -1.322", "Si -0.947 0.635 0.379", "N -1.979 -0.723 0.741", "N -1.587 1.987 1.188", "N 0.579 0.126 1.268", "F 1.834 -2.068 0.404", "F 0.738 2.356 -0.075", "O 1.615 -1.042 -1.983", "O 2.782 1.506 -1.427", "O -0.553 -3.200 0.395", "H -0.429 1.328 -1.805", "H -1.492 0.035 -1.831", "H -1.089 -2.376 0.504", "H -2.313 -0.795 1.704", "H -2.571 2.008 1.444", "H -1.182 2.909 1.060", "H 1.234 0.915 1.198", "H 0.394 -0.043 2.263", "H -2.783 -0.844 0.124", "H 0.764 -0.567 -1.821", "H 1.775 -1.496 -1.113", "H 2.496 0.600 -1.673", "H 2.003 1.862 -0.911", "H 1.065 -0.742 0.897", "H 0.377 -2.858 0.392"]}, "run_times": ["search by a learned potential (OrbMol-v2) plus a model of solvation (25 atoms): 578 s on 32 vCPUs (Intel Xeon).", "convergence of saddles, with the descents to their ends, by B3LYP-D4 in C-PCM water, in PySCF, 3 runs (25 atoms): 387 to 471 s each on 8 vCPUs (AMD EPYC, Intel Xeon).", "relaxation of the lowest candidates by B3LYP-D4 in C-PCM water, in PySCF, 4 runs (25 atoms): 270 to 381 s each on 8 vCPUs (AMD EPYC, Intel Xeon).", "vibrations by B3LYP-D4 in C-PCM water, in PySCF, 7 runs (25 atoms): 385 to 581 s each on 16 vCPUs (AMD EPYC).", "def2-TZVPD single points in PySCF, in four functionals in SMD water, and in ωB97M-V also in C-PCM and a vacuum, 13 runs (2 to 25 atoms): 11 to 679 s each on 4 vCPUs (AMD EPYC, Intel Xeon).", "search by a learned potential (OrbMol-v2) plus a model of solvation, 4 runs (11 to 13 atoms): 122 to 333 s each on 16 vCPUs (AMD EPYC).", "relaxation of the lowest candidates by B3LYP-D4 in C-PCM water, in PySCF, 8 runs (2 to 13 atoms): 12 to 130 s each on 4 vCPUs (AMD EPYC, Intel Xeon).", "vibrations by B3LYP-D4 in C-PCM water, in PySCF, 7 runs (2 to 13 atoms): 7 to 189 s each on 4 vCPUs (AMD EPYC, Intel Xeon).", "search by a learned potential (OrbMol-v2) plus a model of solvation, 2 runs (2 to 4 atoms): 11 to 14 s each on 4 vCPUs (AMD EPYC)."]}